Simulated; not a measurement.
{"formula": "NbFeRuSn", "space_group": "F-43m", "property": "magnetic ground state among collinear orders", "method": {"name": "r²SCAN", "program": "dft", "known_error": "On metals of V to Ni other than oxides and halides in our tests, it told rightly whether a magnet has a net moment or is an antiferromagnet in 82 of 96, made strong magnets' net moments 14% too large on average, and gave moments to 13 of 22 that have no magnetic order. Its competing phases and elements may have used any of our builds. Put on one zero, their energies agreed within 0.13 meV per atom in nine of ten, but about one magnetic run in fifty ended in another state."}, "notes": ["The moments are spins alone, and a site's is that within a sphere whose radius is about 0.4 of its atom's shortest bond.", "The values with spin–orbit coupling rest on a further run, with no atom moved and the spins started along c. All the others leave it out.", "r²SCAN puts the magnetic metals Cr, Fe and Co too low in energy beside many of their compounds, so one that has been made can seem unstable, most of all where that element is among its competing phases.", "Plain r²SCAN's moments in the antiferromagnetic metals that we tested were about right where the measured ones are large, but 1 to 2 μB too high where those are about 2 μB or less. Plain r²SCAN also gives moments, small or large, to many metals that have no magnetic order."], "caution": "Some of these results are doubtful; see the notes after them.", "structure": {"cell": {"a": 6.3}, "sites": [["Nb", "4a", 0, 0, 0], ["Fe", "4c", 0.25, 0.25, 0.25], ["Ru", "4d", 0.75, 0.75, 0.75], ["Sn", "4b", 0.5, 0.5, 0.5]], "relaxed_in": "r²SCAN", "starting_structure": "a calculated one from the Open Quantum Materials Database"}, "values": {"magnetic_order": "antiferromagnetic", "kind_of_order_is_decided_in_this_method": true, "net_moment_μB_per_formula_unit": 0.0, "site_moments_μB": {"Fe": [2.37, -2.37], "Ru": [0.21, -0.21]}, "with_spin_orbit": {"sizes_of_spin_moments_μB": {"Fe": 2.37, "Ru": 0.21}}, "without_it_on_the_same_k_points": {"sizes_of_spin_moments_μB": {"Fe": 2.37, "Ru": 0.21}}, "list_of_orders": [{"order": "the ground state's order (spins opposed in 2/3 of the Fe–Fe pairs at 4.44 Å and none at 6.27 Å)", "energy_meV_per_magnetic_atom": -233}, {"order": "spins opposed in 2/3 of the Fe–Fe pairs at 4.44 Å and 1/3 at 6.27 Å", "energy_meV_per_magnetic_atom": -191}, {"order": "spins opposed in half of the Fe–Fe pairs at 4.44 Å and all at 6.27 Å", "energy_meV_per_magnetic_atom": -62}, {"order": "parallel spins (1.5 μB on Fe)", "energy_meV_per_magnetic_atom": 0}]}, "ground_state": {"method": "r²SCAN", "program": "dft", "energy_above_hull_meV_per_atom": 74}, "notes_on_the_results": {"notes": ["By their coarse meshes of k-points, the list's energies can be several meV off.", "Spins are opposed in 2/3 of the Fe–Fe pairs at 4.45 Å and in none at 6.30 Å. The spins form alternating (100) layers, 3.1 Å apart.", "This is the lowest state found from nine collinear starts. The list's distances and energies, per Fe, are from rougher runs with fewer k-points, on the structure relaxed from parallel spins. With the two compared states relaxed and with the full k-points, this state lies 239 meV per Fe below parallel spins. The list leaves out the state without moments, which lies at +503.", "In its magnetic order, a distortion strains the crystal by up to 1.3%, which is averaged out in the structure that is given."]}}